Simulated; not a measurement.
{"material": "amorphous Ti₀.₉Sc₀.₁O₁.₉₅ on 4H-SiC", "family": "amorphous insulators on GaN and silicon carbide", "design": {"channel": "4H-SiC", "host": "Ti", "guest": "Sc", "share": 0.1, "nitrogen": 0}, "what": "one periodic stack of amorphous Ti₀.₉Sc₀.₁O₁.₉₅ and 4H-SiC(0001), with two interfaces", "formula": "Sc4Ti31C120H24O80Si120", "method": "Quenched from the melt with the learned potential PET-MAD, and partly relaxed in r²SCAN with the channel's inner planes held. The barriers use this stack's line-up, HSE06 edges for the channel, and dielectric-dependent PBE0 edges for the vibrating glass. The channel is two mirrored halves, whose backs are capped with hydrogen and face each other across a gap.", "check_against_measurements": {"summary": "Barriers for holes were compared with 18 photoemission values from three groups, mostly of simple oxides on GaN. A change of insulator within one group's values was 0.63 eV off, against 1.03 eV for predicting no change, but among the metal oxides alone it was hardly better than predicting no change. Barriers for electrons failed the same check (1.6 eV off, no better than no change), and oxynitrides, the interface's own dipole and the other properties are unchecked.", "properties": {"barrier for holes": {"bar": "missed, with an error in a change of 0.63 eV, where 0.5 was allowed and predicting no change gives 1.03", "least_change_taken_as_resolved": "0.65 eV"}}, "failed": {"barrier for electrons": "an error in a change of 1.63 eV, against a bar of 0.50 and 1.60 for predicting no change"}}, "known_limit": "Against 12 measured cases on GaN and SiC, ten of this method's conduction edges were within about 0.8 eV, as often high as low. MgO's was about 3 eV too low, and that of an oxide of Al and Ti 1.5 eV too high. So a change in the barrier for electrons between insulators was no better than predicting none.", "caveats": ["By our own rule, a cell is partly crystallised if its cations' strongest Bragg peak is over half a perfect crystal's. Glassy ones have 0.15 to 0.4 of it, and some lie between.", "The hybrid's gaps of these glasses can miss those of real films by about 2 eV either way. Silica's is 9.9 eV against a measured 8.9 (Afanas'ev and Stesmans, 2000), and MgO's barriers on GaN are 2.3 eV for holes and 0.1 for electrons, against a measured 1.2 and 2.8 (Supardan and colleagues, 2019)."], "quench_ps": 13.8, "partly_crystallised": false, "strongest_bragg_peak_of_the_cations": 0.42, "barriers_ev": {"electrons": -0.553, "holes": 2.184}, "r2scan_gap_at_one_k_point_ev": 1.42, "largest_force_left_ev_angstrom": 0.076, "structure_from_learned_potential": {"lattice_angstrom": [[9.228, 5.328, 0.0], [-9.228, 5.328, 0.0], [0.0, 0.0, 45.125]], "sites_fractional": [["Si", 0.003, 0.5036, 0.6077], ["Si", 0.1629, 0.8406, 0.6097], ["Si", 0.9995, 0.0032, 0.6074], ["Si", 0.1664, 0.3362, 0.6074], ["Si", 0.3308, 0.6681, 0.6067], ["Si", 0.3315, 0.1718, 0.6069], ["Si", 0.4979, 0.5029, 0.6064], ["Si", 0.6636, 0.837, 0.607], ["Si", 0.4992, 0.0031, 0.6074], ["Si", 0.667, 0.3416, 0.6079], ["Si", 0.8306, 0.6689, 0.6075], ["Si", 0.831, 0.1703, 0.6066], ["C", 0.1664, 0.6734, 0.5944], ["C", 0.3321, 0.0034, 0.5944], ["C", 0.1646, 0.1698, 0.5929], ["C", 0.3314, 0.5021, 0.5926], ["C", 0.4974, 0.8355, 0.593], ["C", 0.4994, 0.3371, 0.5931], ["C", 0.6648, 0.6704, 0.5932], ["C", 0.8315, 0.0024, 0.5938], ["C", 0.6649, 0.1719, 0.5936], ["C", 0.8359, 0.5041, 0.5938], ["C", 0.997, 0.8354, 0.5936], ["C", 0.9996, 0.3354, 0.5936], ["Si", 0.1665, 0.6684, 0.5521], ["Si", 0.3329, 0.0003, 0.5521], ["Si", 0.1663, 0.1673, 0.5515], ["Si", 0.3329, 0.5001, 0.5512], ["Si", 0.4994, 0.8335, 0.5514], ["Si", 0.4999, 0.3338, 0.5515], ["Si", 0.6664, 0.6675, 0.5515], ["Si", 0.833, 0.0001, 0.5517], ["Si", 0.6662, 0.1678, 0.5517], ["Si", 0.8341, 0.5007, 0.5519], ["Si", 0.9996, 0.8334, 0.5519], ["Si", 1.0, 0.3336, 0.5516], ["C", 0.1667, 0.5, 0.5377], ["C", 0.3333, 0.8333, 0.5377], ["C", 0.1667, 1.0, 0.5377], ["C", 0.3333, 0.3333, 0.5377], ["C", 0.5, 0.6667, 0.5377], ["C", 0.5, 0.1667, 0.5377], ["C", 0.6667, 0.5, 0.5377], ["C", 0.8333, 0.8333, 0.5377], ["C", 0.6667, 1.0, 0.5377], ["C", 0.8333, 0.3333, 0.5377], ["C", 0.0, 0.6667, 0.5377], ["C", 0.0, 0.1667, 0.5377], ["Si", 0.1667, 0.5, 0.4957], ["Si", 0.3333, 0.8333, 0.4957], ["Si", 0.1667, 1.0, 0.4957], ["Si", 0.3333, 0.3333, 0.4957], ["Si", 0.5, 0.6667, 0.4957], ["Si", 0.5, 0.1667, 0.4957], ["Si", 0.6667, 0.5, 0.4957], ["Si", 0.8333, 0.8333, 0.4957], ["Si", 0.6667, 1.0, 0.4957], ["Si", 0.8333, 0.3333, 0.4957], ["Si", 0.0, 0.6667, 0.4957], ["Si", 0.0, 0.1667, 0.4957], ["C", 0.1667, 0.6667, 0.4817], ["C", 0.3333, 0.0, 0.4817], ["C", 0.1667, 0.1667, 0.4817], ["C", 0.3333, 0.5, 0.4817], ["C", 0.5, 0.8333, 0.4817], ["C", 0.5, 0.3333, 0.4817], ["C", 0.6667, 0.6667, 0.4817], ["C", 0.8333, 0.0, 0.4817], ["C", 0.6667, 0.1667, 0.4817], ["C", 0.8333, 0.5, 0.4817], ["C", 0.0, 0.8333, 0.4817], ["C", 0.0, 0.3333, 0.4817], ["Si", 0.1667, 0.6667, 0.4399], ["Si", 0.3333, 0.0, 0.4399], ["Si", 0.1667, 0.1667, 0.4399], ["Si", 0.3333, 0.5, 0.4399], ["Si", 0.5, 0.8333, 0.4399], ["Si", 0.5, 0.3333, 0.4399], ["Si", 0.6667, 0.6667, 0.4399], ["Si", 0.8333, 0.0, 0.4399], ["Si", 0.6667, 0.1667, 0.4399], ["Si", 0.8333, 0.5, 0.4399], ["Si", 0.0, 0.8333, 0.4399], ["Si", 0.0, 0.3333, 0.4399], ["C", 1.0, 0.5, 0.4261], ["C", 0.1667, 0.8333, 0.4261], ["C", 0.0, 0.0, 0.4261], ["C", 0.1667, 0.3333, 0.4261], ["C", 0.3333, 0.6667, 0.4261], ["C", 0.3333, 0.1667, 0.4261], ["C", 0.5, 0.5, 0.4261], ["C", 0.6667, 0.8333, 0.4261], ["C", 0.5, 1.0, 0.4261], ["C", 0.6667, 0.3333, 0.4261], ["C", 0.8333, 0.6667, 0.4261], ["C", 0.8333, 0.1667, 0.4261], ["Si", 1.0, 0.5, 0.3841], ["Si", 0.1667, 0.8333, 0.3841], ["Si", 0.0, 0.0, 0.3841], ["Si", 0.1667, 0.3333, 0.3841], ["Si", 0.3333, 0.6667, 0.3841], ["Si", 0.3333, 0.1667, 0.3841], ["Si", 0.5, 0.5, 0.3841], ["Si", 0.6667, 0.8333, 0.3841], ["Si", 0.5, 1.0, 0.3841], ["Si", 0.6667, 0.3333, 0.3841], ["Si", 0.8333, 0.6667, 0.3841], ["Si", 0.8333, 0.1667, 0.3841], ["C", 0.1667, 0.6667, 0.3701], ["C", 0.3333, 0.0, 0.3701], ["C", 0.1667, 0.1667, 0.3701], ["C", 0.3333, 0.5, 0.3701], ["C", 0.5, 0.8333, 0.3701], ["C", 0.5, 0.3333, 0.3701], ["C", 0.6667, 0.6667, 0.3701], ["C", 0.8333, 0.0, 0.3701], ["C", 0.6667, 0.1667, 0.3701], ["C", 0.8333, 0.5, 0.3701], ["C", 0.0, 0.8333, 0.3701], ["C", 0.0, 0.3333, 0.3701], ["H", 0.1667, 0.6667, 0.3464], ["H", 0.3333, 0.0, 0.3464], ["H", 0.1667, 0.1667, 0.3464], ["H", 0.3333, 0.5, 0.3464], ["H", 0.5, 0.8333, 0.3464], ["H", 0.5, 0.3333, 0.3464], ["H", 0.6667, 0.6667, 0.3464], ["H", 0.8333, 0.0, 0.3464], ["H", 0.6667, 0.1667, 0.3464], ["H", 0.8333, 0.5, 0.3464], ["H", 0.0, 0.8333, 0.3464], ["H", 0.0, 0.3333, 0.3464], ["Si", 0.0005, 0.5011, 0.9987], ["Si", 0.1686, 0.8353, 0.9997], ["Si", 0.997, 0.0007, 0.0001], ["Si", 0.1666, 0.3316, 0.9999], ["Si", 0.3348, 0.6646, 0.9989], ["Si", 0.3309, 0.1651, 0.0006], ["Si", 0.4998, 0.4994, 0.9995], ["Si", 0.6656, 0.8365, 0.9996], ["Si", 0.4982, 0.0014, 0.0003], ["Si", 0.667, 0.3334, 0.0009], ["Si", 0.8337, 0.6645, 0.9975], ["Si", 0.8306, 0.1671, 0.9996], ["C", 0.1687, 0.6673, 0.0129], ["C", 0.3331, 0.001, 0.0148], ["C", 0.1649, 0.1656, 0.0142], ["C", 0.3327, 0.4987, 0.0138], ["C", 0.4979, 0.8331, 0.0134], ["C", 0.4986, 0.3331, 0.0136], ["C", 0.6669, 0.6677, 0.0123], ["C", 0.8318, 0.001, 0.0141], ["C", 0.6656, 0.1659, 0.0145], ["C", 0.834, 0.5005, 0.014], ["C", 0.9992, 0.8334, 0.0127], ["C", 0.9999, 0.3331, 0.0129], ["Si", 0.1672, 0.6668, 0.0552], ["Si", 0.3333, 0.0001, 0.056], ["Si", 0.1662, 0.1664, 0.0559], ["Si", 0.3332, 0.4999, 0.0556], ["Si", 0.4993, 0.8331, 0.0555], ["Si", 0.4997, 0.3334, 0.0557], ["Si", 0.6669, 0.6668, 0.055], ["Si", 0.833, 0.0002, 0.0558], ["Si", 0.6667, 0.1665, 0.0559], ["Si", 0.8338, 0.5005, 0.0555], ["Si", 0.9996, 0.833, 0.0551], ["Si", 0.9998, 0.3333, 0.0553], ["C", 0.1667, 0.5, 0.0696], ["C", 0.3333, 0.8333, 0.0696], ["C", 0.1667, 1.0, 0.0696], ["C", 0.3333, 0.3333, 0.0696], ["C", 0.5, 0.6667, 0.0696], ["C", 0.5, 0.1667, 0.0696], ["C", 0.6667, 0.5, 0.0696], ["C", 0.8333, 0.8333, 0.0696], ["C", 0.6667, 1.0, 0.0696], ["C", 0.8333, 0.3333, 0.0696], ["C", 0.0, 0.6667, 0.0696], ["C", 0.0, 0.1667, 0.0696], ["Si", 0.1667, 0.5, 0.1116], ["Si", 0.3333, 0.8333, 0.1116], ["Si", 0.1667, 1.0, 0.1116], ["Si", 0.3333, 0.3333, 0.1116], ["Si", 0.5, 0.6667, 0.1116], ["Si", 0.5, 0.1667, 0.1116], ["Si", 0.6667, 0.5, 0.1116], ["Si", 0.8333, 0.8333, 0.1116], ["Si", 0.6667, 1.0, 0.1116], ["Si", 0.8333, 0.3333, 0.1116], ["Si", 0.0, 0.6667, 0.1116], ["Si", 0.0, 0.1667, 0.1116], ["C", 0.1667, 0.6667, 0.1256], ["C", 0.3333, 0.0, 0.1256], ["C", 0.1667, 0.1667, 0.1256], ["C", 0.3333, 0.5, 0.1256], ["C", 0.5, 0.8333, 0.1256], ["C", 0.5, 0.3333, 0.1256], ["C", 0.6667, 0.6667, 0.1256], ["C", 0.8333, 0.0, 0.1256], ["C", 0.6667, 0.1667, 0.1256], ["C", 0.8333, 0.5, 0.1256], ["C", 0.0, 0.8333, 0.1256], ["C", 0.0, 0.3333, 0.1256], ["Si", 0.1667, 0.6667, 0.1674], ["Si", 0.3333, 0.0, 0.1674], ["Si", 0.1667, 0.1667, 0.1674], ["Si", 0.3333, 0.5, 0.1674], ["Si", 0.5, 0.8333, 0.1674], ["Si", 0.5, 0.3333, 0.1674], ["Si", 0.6667, 0.6667, 0.1674], ["Si", 0.8333, 0.0, 0.1674], ["Si", 0.6667, 0.1667, 0.1674], ["Si", 0.8333, 0.5, 0.1674], ["Si", 0.0, 0.8333, 0.1674], ["Si", 0.0, 0.3333, 0.1674], ["C", 1.0, 0.5, 0.1812], ["C", 0.1667, 0.8333, 0.1812], ["C", 0.0, 0.0, 0.1812], ["C", 0.1667, 0.3333, 0.1812], ["C", 0.3333, 0.6667, 0.1812], ["C", 0.3333, 0.1667, 0.1812], ["C", 0.5, 0.5, 0.1812], ["C", 0.6667, 0.8333, 0.1812], ["C", 0.5, 1.0, 0.1812], ["C", 0.6667, 0.3333, 0.1812], ["C", 0.8333, 0.6667, 0.1812], ["C", 0.8333, 0.1667, 0.1812], ["Si", 1.0, 0.5, 0.2232], ["Si", 0.1667, 0.8333, 0.2232], ["Si", 0.0, 0.0, 0.2232], ["Si", 0.1667, 0.3333, 0.2232], ["Si", 0.3333, 0.6667, 0.2232], ["Si", 0.3333, 0.1667, 0.2232], ["Si", 0.5, 0.5, 0.2232], ["Si", 0.6667, 0.8333, 0.2232], ["Si", 0.5, 1.0, 0.2232], ["Si", 0.6667, 0.3333, 0.2232], ["Si", 0.8333, 0.6667, 0.2232], ["Si", 0.8333, 0.1667, 0.2232], ["C", 0.1667, 0.6667, 0.2372], ["C", 0.3333, 0.0, 0.2372], ["C", 0.1667, 0.1667, 0.2372], ["C", 0.3333, 0.5, 0.2372], ["C", 0.5, 0.8333, 0.2372], ["C", 0.5, 0.3333, 0.2372], ["C", 0.6667, 0.6667, 0.2372], ["C", 0.8333, 0.0, 0.2372], ["C", 0.6667, 0.1667, 0.2372], ["C", 0.8333, 0.5, 0.2372], ["C", 0.0, 0.8333, 0.2372], ["C", 0.0, 0.3333, 0.2372], ["H", 0.1667, 0.6667, 0.2609], ["H", 0.3333, 0.0, 0.2609], ["H", 0.1667, 0.1667, 0.2609], ["H", 0.3333, 0.5, 0.2609], ["H", 0.5, 0.8333, 0.2609], ["H", 0.5, 0.3333, 0.2609], ["H", 0.6667, 0.6667, 0.2609], ["H", 0.8333, 0.0, 0.2609], ["H", 0.6667, 0.1667, 0.2609], ["H", 0.8333, 0.5, 0.2609], ["H", 0.0, 0.8333, 0.2609], ["H", 0.0, 0.3333, 0.2609], ["O", 0.8175, 0.1629, 0.6429], ["O", 0.4946, 0.3346, 0.689], ["O", 0.6148, 0.6479, 0.8613], ["O", 0.1774, 0.3493, 0.644], ["O", 0.9443, 0.8716, 0.862], ["O", 0.7953, 0.3557, 0.9144], ["Ti", 0.6732, 0.0532, 0.6678], ["Ti", 0.8268, 0.012, 0.9358], ["O", 0.3123, 0.0037, 0.6932], ["Ti", 0.4913, 0.1709, 0.7082], ["O", 0.0065, 0.2755, 0.7601], ["O", 0.8383, 0.6554, 0.9619], ["Ti", 0.6825, 0.2114, 0.9363], ["O", 0.162, 0.6414, 0.6972], ["O", 0.3511, 0.6526, 0.9622], ["O", 0.9525, 0.4042, 0.8578], ["O", 0.6707, 0.7636, 0.7439], ["Ti", 0.2104, 0.7714, 0.8849], ["O", 0.344, 0.8504, 0.9155], ["Ti", 0.9687, 0.5172, 0.7161], ["O", 0.4626, 0.7754, 0.6967], ["O", 0.3954, 0.778, 0.7687], ["O", 0.9895, 0.1168, 0.9141], ["Sc", 0.513, 0.8087, 0.9295], ["O", 0.215, 0.8601, 0.8039], ["Ti", 0.3107, 0.8468, 0.7115], ["O", 0.3219, 0.4639, 0.8506], ["O", 0.3286, 0.492, 0.689], ["O", 0.6451, 0.8381, 0.6438], ["O", 0.533, 0.8484, 0.8787], ["Ti", 0.3218, 0.3155, 0.6713], ["O", 0.9902, 0.0183, 0.9637], ["O", 0.4262, 0.5469, 0.7648], ["O", 0.463, 0.7096, 0.8217], ["O", 0.7517, 0.8448, 0.9133], ["O", 0.2045, 0.8274, 0.7428], ["O", 0.8744, 0.2324, 0.8087], ["O", 0.3307, 0.6532, 0.6432], ["O", 0.4694, 0.2925, 0.811], ["O", 0.7673, 0.3758, 0.7945], ["Ti", 0.8623, 0.0792, 0.7848], ["Ti", 0.9472, 0.395, 0.7779], ["O", 0.4796, 0.9933, 0.7303], ["O", 0.0051, 0.5068, 0.963], ["O", 0.6327, 0.154, 0.8546], ["Ti", 0.3254, 0.9993, 0.94], ["O", 0.4635, 0.3391, 0.8672], ["Sc", 0.3367, 0.0516, 0.8261], ["O", 0.0033, 0.3657, 0.6976], ["O", 0.1803, 0.3279, 0.9632], ["O", 0.4892, 0.4933, 0.9627], ["O", 0.3195, 0.1816, 0.6426], ["O", 0.787, 0.0226, 0.6979], ["Ti", 0.4413, 0.668, 0.8596], ["Ti", 0.279, 0.289, 0.87], ["O", 0.4915, 0.0083, 0.9639], ["O", 0.5173, 0.2623, 0.744], ["Ti", 0.0018, 0.0525, 0.8434], ["Ti", 0.5879, 0.4765, 0.8398], ["O", 0.3143, 0.151, 0.9641], ["Ti", 0.7859, 0.315, 0.8379], ["O", 0.4963, 0.5073, 0.6429], ["O", 0.9685, 0.8764, 0.6983], ["O", 0.8094, 0.6554, 0.6435], ["O", 0.6746, 0.9185, 0.7899], ["O", 0.6243, 0.6431, 0.6899], ["O", 0.9819, 0.0319, 0.8036], ["Sc", 0.9042, 0.5564, 0.9336], ["O", 0.515, 0.0019, 0.6435], ["Ti", 0.5584, 0.6894, 0.7877], ["O", 0.0328, 0.5789, 0.7568], ["Ti", 0.5478, 0.9708, 0.768], ["O", 0.2015, 0.0306, 0.9161], ["O", 0.6735, 0.0375, 0.917], ["O", 0.1846, 0.169, 0.6906], ["O", 0.3449, 0.9491, 0.8627], ["O", 0.2315, 0.6327, 0.8641], ["O", 0.6669, 0.8569, 0.9636], ["Ti", 0.5283, 0.0253, 0.8834], ["O", 0.0408, 0.6885, 0.9007], ["O", 0.0288, 0.5008, 0.6435], ["O", 0.6528, 0.1804, 0.6914], ["O", 0.0863, 0.2568, 0.8524], ["O", 0.7294, 0.1067, 0.7531], ["Ti", 0.1156, 0.9809, 0.6722], ["O", 0.4222, 0.6102, 0.9097], ["Ti", 0.3461, 0.4855, 0.9401], ["Ti", 0.1522, 0.4912, 0.671], ["O", 0.8127, 0.0019, 0.8541], ["O", 0.8174, 0.1615, 0.963], ["O", 0.5046, 0.0838, 0.792], ["O", 0.2695, 0.319, 0.9118], ["O", 0.6711, 0.3685, 0.6436], ["Ti", 0.8812, 0.1979, 0.7264], ["O", 0.112, 0.5174, 0.8042], ["O", 0.501, 0.1334, 0.9135], ["O", 0.1878, 0.8535, 0.9638], ["O", 0.8449, 0.3531, 0.738], ["O", 0.1525, 0.8591, 0.6453], ["Ti", 0.5752, 0.2803, 0.7821], ["O", 0.2103, 0.1113, 0.8485], ["O", 0.6674, 0.328, 0.9651], ["O", 0.7389, 0.4572, 0.8465], ["O", 0.0072, 0.0061, 0.6433], ["Sc", 0.4796, 0.6158, 0.7251], ["Ti", 0.5001, 0.6833, 0.6663], ["Ti", 0.6908, 0.514, 0.67], ["O", 0.6338, 0.5912, 0.8045], ["Ti", 0.1263, 0.4481, 0.8422], ["O", 0.9173, 0.032, 0.7445], ["Ti", 0.2055, 0.7323, 0.7781], ["Ti", 0.8225, 0.8888, 0.7187], ["O", 0.8317, 0.5377, 0.6972], ["Ti", 0.1492, 0.1476, 0.9353], ["Ti", 0.7686, 0.836, 0.873]]}, "structure_after_r2scan": {"lattice_angstrom": [[9.228, 5.328, 0.0], [-9.228, 5.328, 0.0], [0.0, 0.0, 45.125]], "sites_fractional": [["Si", 0.003, 0.5005, 0.6077], ["Si", 0.1634, 0.8373, 0.6095], ["Si", 0.9994, 0.0004, 0.6074], ["Si", 0.1668, 0.3329, 0.6073], ["Si", 0.331, 0.6649, 0.6069], ["Si", 0.3314, 0.1683, 0.607], ["Si", 0.4985, 0.5, 0.6066], ["Si", 0.6636, 0.8341, 0.607], ["Si", 0.4995, 0.0005, 0.6074], ["Si", 0.6671, 0.338, 0.6078], ["Si", 0.8308, 0.6659, 0.6077], ["Si", 0.8313, 0.1674, 0.6065], ["C", 0.1667, 0.6705, 0.5946], ["C", 0.3325, 0.0009, 0.5945], ["C", 0.1648, 0.1669, 0.5931], ["C", 0.332, 0.4996, 0.5929], ["C", 0.4974, 0.8329, 0.5933], ["C", 0.4994, 0.3342, 0.5934], ["C", 0.6653, 0.668, 0.5936], ["C", 0.8317, 1.0, 0.5939], ["C", 0.6653, 0.1693, 0.5937], ["C", 0.836, 0.5015, 0.594], ["C", 0.9971, 0.8328, 0.5938], ["C", 0.9998, 0.3328, 0.5937], ["Si", 0.1666, 0.6679, 0.5521], ["Si", 0.3331, 0.9999, 0.5521], ["Si", 0.1662, 0.1668, 0.5515], ["Si", 0.3331, 0.4996, 0.5513], ["Si", 0.4992, 0.8329, 0.5515], ["Si", 0.4998, 0.3333, 0.5516], ["Si", 0.6665, 0.6671, 0.5516], ["Si", 0.8331, 0.9996, 0.5517], ["Si", 0.6662, 0.1674, 0.5517], ["Si", 0.8342, 0.5003, 0.5519], ["Si", 0.9995, 0.8329, 0.5519], ["Si", 1.0, 0.333, 0.5516], ["C", 0.1667, 0.5, 0.5377], ["C", 0.3333, 0.8333, 0.5377], ["C", 0.1667, 1.0, 0.5377], ["C", 0.3333, 0.3333, 0.5377], ["C", 0.5, 0.6667, 0.5377], ["C", 0.5, 0.1667, 0.5377], ["C", 0.6667, 0.5, 0.5377], ["C", 0.8333, 0.8333, 0.5377], ["C", 0.6667, 1.0, 0.5377], ["C", 0.8333, 0.3333, 0.5377], ["C", 0.0, 0.6667, 0.5377], ["C", 0.0, 0.1667, 0.5377], ["Si", 0.1667, 0.5, 0.4957], ["Si", 0.3333, 0.8333, 0.4957], ["Si", 0.1667, 1.0, 0.4957], ["Si", 0.3333, 0.3333, 0.4957], ["Si", 0.5, 0.6667, 0.4957], ["Si", 0.5, 0.1667, 0.4957], ["Si", 0.6667, 0.5, 0.4957], ["Si", 0.8333, 0.8333, 0.4957], ["Si", 0.6667, 1.0, 0.4957], ["Si", 0.8333, 0.3333, 0.4957], ["Si", 0.0, 0.6667, 0.4957], ["Si", 0.0, 0.1667, 0.4957], ["C", 0.1667, 0.6667, 0.4817], ["C", 0.3333, 0.0, 0.4817], ["C", 0.1667, 0.1667, 0.4817], ["C", 0.3333, 0.5, 0.4817], ["C", 0.5, 0.8333, 0.4817], ["C", 0.5, 0.3333, 0.4817], ["C", 0.6667, 0.6667, 0.4817], ["C", 0.8333, 0.0, 0.4817], ["C", 0.6667, 0.1667, 0.4817], ["C", 0.8333, 0.5, 0.4817], ["C", 0.0, 0.8333, 0.4817], ["C", 0.0, 0.3333, 0.4817], ["Si", 0.1667, 0.6667, 0.4399], ["Si", 0.3333, 0.0, 0.4399], ["Si", 0.1667, 0.1667, 0.4399], ["Si", 0.3333, 0.5, 0.4399], ["Si", 0.5, 0.8333, 0.4399], ["Si", 0.5, 0.3333, 0.4399], ["Si", 0.6667, 0.6667, 0.4399], ["Si", 0.8333, 0.0, 0.4399], ["Si", 0.6667, 0.1667, 0.4399], ["Si", 0.8333, 0.5, 0.4399], ["Si", 0.0, 0.8333, 0.4399], ["Si", 0.0, 0.3333, 0.4399], ["C", 1.0, 0.5, 0.4261], ["C", 0.1667, 0.8333, 0.4261], ["C", 0.0, 0.0, 0.4261], ["C", 0.1667, 0.3333, 0.4261], ["C", 0.3333, 0.6667, 0.4261], ["C", 0.3333, 0.1667, 0.4261], ["C", 0.5, 0.5, 0.4261], ["C", 0.6667, 0.8333, 0.4261], ["C", 0.5, 1.0, 0.4261], ["C", 0.6667, 0.3333, 0.4261], ["C", 0.8333, 0.6667, 0.4261], ["C", 0.8333, 0.1667, 0.4261], ["Si", 1.0, 0.5, 0.3841], ["Si", 0.1667, 0.8333, 0.3841], ["Si", 0.0, 0.0, 0.3841], ["Si", 0.1667, 0.3333, 0.3841], ["Si", 0.3333, 0.6667, 0.3841], ["Si", 0.3333, 0.1667, 0.3841], ["Si", 0.5, 0.5, 0.3841], ["Si", 0.6667, 0.8333, 0.3841], ["Si", 0.5, 1.0, 0.3841], ["Si", 0.6667, 0.3333, 0.3841], ["Si", 0.8333, 0.6667, 0.3841], ["Si", 0.8333, 0.1667, 0.3841], ["C", 0.1667, 0.6667, 0.3701], ["C", 0.3333, 0.0, 0.3701], ["C", 0.1667, 0.1667, 0.3701], ["C", 0.3333, 0.5, 0.3701], ["C", 0.5, 0.8333, 0.3701], ["C", 0.5, 0.3333, 0.3701], ["C", 0.6667, 0.6667, 0.3701], ["C", 0.8333, 0.0, 0.3701], ["C", 0.6667, 0.1667, 0.3701], ["C", 0.8333, 0.5, 0.3701], ["C", 0.0, 0.8333, 0.3701], ["C", 0.0, 0.3333, 0.3701], ["H", 0.1667, 0.6667, 0.3464], ["H", 0.3333, 0.0, 0.3464], ["H", 0.1667, 0.1667, 0.3464], ["H", 0.3333, 0.5, 0.3464], ["H", 0.5, 0.8333, 0.3464], ["H", 0.5, 0.3333, 0.3464], ["H", 0.6667, 0.6667, 0.3464], ["H", 0.8333, 0.0, 0.3464], ["H", 0.6667, 0.1667, 0.3464], ["H", 0.8333, 0.5, 0.3464], ["H", 0.0, 0.8333, 0.3464], ["H", 0.0, 0.3333, 0.3464], ["Si", 0.002, 0.4998, 0.999], ["Si", 0.1703, 0.8334, 0.9999], ["Si", 0.9984, 0.9994, 0.0006], ["Si", 0.1679, 0.3302, 0.9999], ["Si", 0.3366, 0.6631, 0.9988], ["Si", 0.3315, 0.163, 0.0008], ["Si", 0.5011, 0.4977, 0.9999], ["Si", 0.6672, 0.8351, 0.9999], ["Si", 0.4997, 0.0011, 0.0007], ["Si", 0.6684, 0.3323, 0.0009], ["Si", 0.8354, 0.6633, 0.9976], ["Si", 0.8319, 0.1658, 0.9998], ["C", 0.1701, 0.6659, 0.0129], ["C", 0.3338, 0.9995, 0.0149], ["C", 0.1661, 0.1647, 0.0142], ["C", 0.334, 0.4974, 0.0138], ["C", 0.4993, 0.8324, 0.0133], ["C", 0.4998, 0.3314, 0.0135], ["C", 0.6683, 0.6665, 0.0123], ["C", 0.8331, 1.0, 0.0141], ["C", 0.6673, 0.1654, 0.0145], ["C", 0.8351, 0.4993, 0.014], ["C", 0.0009, 0.8324, 0.0126], ["C", 0.0011, 0.3318, 0.0128], ["Si", 0.1675, 0.6665, 0.0552], ["Si", 0.3333, 0.9999, 0.0561], ["Si", 0.1664, 0.1663, 0.0559], ["Si", 0.3332, 0.4996, 0.0556], ["Si", 0.4994, 0.8329, 0.0555], ["Si", 0.4998, 0.333, 0.0557], ["Si", 0.6671, 0.6665, 0.055], ["Si", 0.8331, 0.0, 0.0558], ["Si", 0.6669, 0.1664, 0.056], ["Si", 0.8338, 0.5001, 0.0555], ["Si", 0.9999, 0.8328, 0.0551], ["Si", 0.0, 0.333, 0.0553], ["C", 0.1667, 0.5, 0.0696], ["C", 0.3333, 0.8333, 0.0696], ["C", 0.1667, 1.0, 0.0696], ["C", 0.3333, 0.3333, 0.0696], ["C", 0.5, 0.6667, 0.0696], ["C", 0.5, 0.1667, 0.0696], ["C", 0.6667, 0.5, 0.0696], ["C", 0.8333, 0.8333, 0.0696], ["C", 0.6667, 1.0, 0.0696], ["C", 0.8333, 0.3333, 0.0696], ["C", 0.0, 0.6667, 0.0696], ["C", 0.0, 0.1667, 0.0696], ["Si", 0.1667, 0.5, 0.1116], ["Si", 0.3333, 0.8333, 0.1116], ["Si", 0.1667, 1.0, 0.1116], ["Si", 0.3333, 0.3333, 0.1116], ["Si", 0.5, 0.6667, 0.1116], ["Si", 0.5, 0.1667, 0.1116], ["Si", 0.6667, 0.5, 0.1116], ["Si", 0.8333, 0.8333, 0.1116], ["Si", 0.6667, 1.0, 0.1116], ["Si", 0.8333, 0.3333, 0.1116], ["Si", 0.0, 0.6667, 0.1116], ["Si", 0.0, 0.1667, 0.1116], ["C", 0.1667, 0.6667, 0.1256], ["C", 0.3333, 0.0, 0.1256], ["C", 0.1667, 0.1667, 0.1256], ["C", 0.3333, 0.5, 0.1256], ["C", 0.5, 0.8333, 0.1256], ["C", 0.5, 0.3333, 0.1256], ["C", 0.6667, 0.6667, 0.1256], ["C", 0.8333, 0.0, 0.1256], ["C", 0.6667, 0.1667, 0.1256], ["C", 0.8333, 0.5, 0.1256], ["C", 0.0, 0.8333, 0.1256], ["C", 0.0, 0.3333, 0.1256], ["Si", 0.1667, 0.6667, 0.1674], ["Si", 0.3333, 0.0, 0.1674], ["Si", 0.1667, 0.1667, 0.1674], ["Si", 0.3333, 0.5, 0.1674], ["Si", 0.5, 0.8333, 0.1674], ["Si", 0.5, 0.3333, 0.1674], ["Si", 0.6667, 0.6667, 0.1674], ["Si", 0.8333, 0.0, 0.1674], ["Si", 0.6667, 0.1667, 0.1674], ["Si", 0.8333, 0.5, 0.1674], ["Si", 0.0, 0.8333, 0.1674], ["Si", 0.0, 0.3333, 0.1674], ["C", 1.0, 0.5, 0.1812], ["C", 0.1667, 0.8333, 0.1812], ["C", 0.0, 0.0, 0.1812], ["C", 0.1667, 0.3333, 0.1812], ["C", 0.3333, 0.6667, 0.1812], ["C", 0.3333, 0.1667, 0.1812], ["C", 0.5, 0.5, 0.1812], ["C", 0.6667, 0.8333, 0.1812], ["C", 0.5, 1.0, 0.1812], ["C", 0.6667, 0.3333, 0.1812], ["C", 0.8333, 0.6667, 0.1812], ["C", 0.8333, 0.1667, 0.1812], ["Si", 1.0, 0.5, 0.2232], ["Si", 0.1667, 0.8333, 0.2232], ["Si", 0.0, 0.0, 0.2232], ["Si", 0.1667, 0.3333, 0.2232], ["Si", 0.3333, 0.6667, 0.2232], ["Si", 0.3333, 0.1667, 0.2232], ["Si", 0.5, 0.5, 0.2232], ["Si", 0.6667, 0.8333, 0.2232], ["Si", 0.5, 1.0, 0.2232], ["Si", 0.6667, 0.3333, 0.2232], ["Si", 0.8333, 0.6667, 0.2232], ["Si", 0.8333, 0.1667, 0.2232], ["C", 0.1667, 0.6667, 0.2372], ["C", 0.3333, 0.0, 0.2372], ["C", 0.1667, 0.1667, 0.2372], ["C", 0.3333, 0.5, 0.2372], ["C", 0.5, 0.8333, 0.2372], ["C", 0.5, 0.3333, 0.2372], ["C", 0.6667, 0.6667, 0.2372], ["C", 0.8333, 0.0, 0.2372], ["C", 0.6667, 0.1667, 0.2372], ["C", 0.8333, 0.5, 0.2372], ["C", 0.0, 0.8333, 0.2372], ["C", 0.0, 0.3333, 0.2372], ["H", 0.1667, 0.6667, 0.2609], ["H", 0.3333, 0.0, 0.2609], ["H", 0.1667, 0.1667, 0.2609], ["H", 0.3333, 0.5, 0.2609], ["H", 0.5, 0.8333, 0.2609], ["H", 0.5, 0.3333, 0.2609], ["H", 0.6667, 0.6667, 0.2609], ["H", 0.8333, 0.0, 0.2609], ["H", 0.6667, 0.1667, 0.2609], ["H", 0.8333, 0.5, 0.2609], ["H", 0.0, 0.8333, 0.2609], ["H", 0.0, 0.3333, 0.2609], ["O", 0.8188, 0.1584, 0.643], ["O", 0.4962, 0.3268, 0.6896], ["O", 0.6252, 0.6383, 0.8618], ["O", 0.1787, 0.3434, 0.6442], ["O", 0.9518, 0.8648, 0.8638], ["O", 0.8012, 0.3521, 0.9147], ["Ti", 0.6743, 0.0439, 0.6669], ["Ti", 0.8332, 0.0104, 0.9366], ["O", 0.3155, 0.9957, 0.694], ["Ti", 0.4953, 0.1623, 0.7081], ["O", 0.0083, 0.2569, 0.7588], ["O", 0.8426, 0.654, 0.962], ["Ti", 0.6843, 0.208, 0.9365], ["O", 0.1627, 0.6307, 0.6974], ["O", 0.356, 0.6492, 0.9621], ["O", 0.9636, 0.3896, 0.8578], ["O", 0.6695, 0.7498, 0.7439], ["Ti", 0.2229, 0.7595, 0.885], ["O", 0.3563, 0.8461, 0.9155], ["Ti", 0.9704, 0.5037, 0.7156], ["O", 0.4636, 0.7677, 0.6971], ["O", 0.402, 0.756, 0.7653], ["O", 0.9928, 0.1121, 0.9143], ["Sc", 0.5216, 0.7991, 0.9293], ["O", 0.228, 0.8384, 0.8044], ["Ti", 0.3144, 0.8375, 0.7117], ["O", 0.3302, 0.4516, 0.8509], ["O", 0.3321, 0.4851, 0.6893], ["O", 0.6457, 0.834, 0.6441], ["O", 0.5415, 0.8379, 0.878], ["Ti", 0.3234, 0.3074, 0.6717], ["O", 0.9925, 0.0159, 0.9639], ["O", 0.4371, 0.5274, 0.7656], ["O", 0.4722, 0.6957, 0.8209], ["O", 0.753, 0.8404, 0.9137], ["O", 0.2087, 0.8142, 0.7436], ["O", 0.8831, 0.2168, 0.8081], ["O", 0.3307, 0.6473, 0.6437], ["O", 0.4865, 0.2828, 0.8114], ["O", 0.7775, 0.3615, 0.7945], ["Ti", 0.8701, 0.0629, 0.7836], ["Ti", 0.9542, 0.3791, 0.7774], ["O", 0.4819, 0.9827, 0.7305], ["O", 0.008, 0.5038, 0.9633], ["O", 0.6436, 0.1452, 0.855], ["Ti", 0.3286, 0.9924, 0.9402], ["O", 0.476, 0.3333, 0.8673], ["Sc", 0.3436, 0.0338, 0.8259], ["O", 0.0058, 0.3552, 0.6975], ["O", 0.1827, 0.325, 0.963], ["O", 0.491, 0.4888, 0.963], ["O", 0.3189, 0.1735, 0.6429], ["O", 0.7878, 0.0111, 0.6976], ["Ti", 0.4527, 0.6577, 0.8592], ["Ti", 0.2893, 0.2768, 0.8702], ["O", 0.4945, 0.0122, 0.9643], ["O", 0.5222, 0.248, 0.7444], ["Ti", 0.0089, 0.0405, 0.8436], ["Ti", 0.6026, 0.4653, 0.8396], ["O", 0.3141, 0.145, 0.9641], ["Ti", 0.7978, 0.3014, 0.8378], ["O", 0.4994, 0.5027, 0.6434], ["O", 0.9704, 0.8666, 0.6976], ["O", 0.8109, 0.6504, 0.6439], ["O", 0.6813, 0.905, 0.7895], ["O", 0.629, 0.6417, 0.6907], ["O", 0.9858, 0.015, 0.8038], ["Sc", 0.9084, 0.5535, 0.9343], ["O", 0.5156, 0.999, 0.6437], ["Ti", 0.5698, 0.6751, 0.7873], ["O", 0.0425, 0.5616, 0.7563], ["Ti", 0.5539, 0.9542, 0.7672], ["O", 0.2046, 0.0249, 0.916], ["O", 0.6763, 0.0327, 0.9169], ["O", 0.1872, 0.1619, 0.6914], ["O", 0.3534, 0.9376, 0.8626], ["O", 0.241, 0.6201, 0.8636], ["O", 0.6706, 0.8549, 0.9638], ["Ti", 0.5373, 0.0182, 0.8843], ["O", 0.0559, 0.6825, 0.9016], ["O", 0.0287, 0.4955, 0.6437], ["O", 0.6585, 0.1702, 0.6923], ["O", 0.097, 0.2433, 0.853], ["O", 0.731, 0.0935, 0.7529], ["Ti", 0.1173, 0.9754, 0.6712], ["O", 0.426, 0.6015, 0.9096], ["Ti", 0.3484, 0.4792, 0.9405], ["Ti", 0.1551, 0.486, 0.6698], ["O", 0.8213, 0.9947, 0.8542], ["O", 0.8187, 0.1579, 0.963], ["O", 0.5118, 0.0665, 0.7922], ["O", 0.2773, 0.311, 0.9118], ["O", 0.6712, 0.361, 0.6438], ["Ti", 0.8813, 0.1854, 0.7251], ["O", 0.1213, 0.4999, 0.8039], ["O", 0.5048, 0.1276, 0.9128], ["O", 0.1923, 0.8484, 0.9637], ["O", 0.8472, 0.3392, 0.7383], ["O", 0.1538, 0.8538, 0.6454], ["Ti", 0.5852, 0.2626, 0.7821], ["O", 0.2219, 0.1004, 0.8478], ["O", 0.6703, 0.3259, 0.965], ["O", 0.7535, 0.4469, 0.8463], ["O", 0.007, 0.002, 0.6435], ["Sc", 0.4755, 0.6075, 0.7263], ["Ti", 0.5024, 0.6754, 0.6667], ["Ti", 0.6926, 0.5068, 0.6697], ["O", 0.6507, 0.5848, 0.805], ["Ti", 0.1385, 0.4361, 0.842], ["O", 0.9153, 0.0118, 0.7437], ["Ti", 0.2147, 0.7141, 0.7773], ["Ti", 0.8198, 0.8718, 0.7171], ["O", 0.8303, 0.523, 0.6973], ["Ti", 0.1545, 0.1421, 0.9355], ["Ti", 0.7738, 0.8291, 0.8737]]}, "definitions": "The barrier for holes is the channel's valence edge less the insulator's, and that for electrons is the insulator's conduction edge less the channel's. By our own rule, the glass's valence edge passes over one filled level for every 20 anions, which in oxides usually puts it 0.2 to 0.7 eV under the highest, and with nitrogen can put it further. Its conduction edge passes over up to as many empty levels that are spread over fewer than ten atoms.", "run_times": ["r²SCAN and HSE06 on the channel's crystal (8 atoms): 8 s on 16 vCPUs (Intel Xeon).", "melt, quench and vibrations of the glass with PET-MAD, 6 runs (106 atoms): 1,578 to 1,669 s each on 4 vCPUs (AMD EPYC).", "r²SCAN relaxation of the glass in the DFT code, 6 runs (106 atoms): 140 to 824 s each on 16 vCPUs (AMD EPYC, Intel Xeon).", "levels of the glass in the DFT code, once with HSE06 and twice with dielectric-dependent PBE0, 6 runs (106 atoms): 296 to 1,146 s each on 16 vCPUs (AMD EPYC, Intel Xeon).", "melt and quench of the insulator on the channel with PET-MAD, 10 runs (283 atoms): 790 to 1,764 s each on 16 vCPUs (AMD EPYC, Intel Xeon).", "r²SCAN relaxation of the stack in the DFT code, 10 runs (379 atoms): 223 to 620 s each on 16 vCPUs (AMD EPYC, Intel Xeon)."]}